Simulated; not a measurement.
{"formula": "Cs4Mg3H10", "space_group": "Cmce", "property": "electric field gradients and quadrupole couplings", "method": {"name": "r²SCAN", "program": "dft", "known_error": "In our tests on 74 crystals, 83 quadrupole couplings of various elements lay typically 10% from the measured ones, and within 25% four times in five, though small ones can be far off."}, "notes": ["The gradients are for atoms at rest. Vzz is the tensor's principal value of largest size. A coupling is the size of eQVzz/h, for the isotope's tabulated quadrupole moment Q (Stone, IAEA, INDC(NDS)-0833, 2021). A site's number counts its element's sites in the structure's order.", "Our tests had no ²H.", "The remaining notes are on the crystal's structure and ground state.", "The measured crystal that matches it was made under high pressure, and may be only metastable at normal pressure.", "The gap in r²SCAN is typically 20 to 30% too narrow, by our tests."], "values": {"sites": {"Cs1": {"Vzz_1e21_V_per_m2": 4.0, "asymmetry": 0.79, "isotope": "133Cs", "quadrupole_coupling_size_MHz": 0.332, "highest_NQR_line_MHz": 0.066}, "Cs2": {"Vzz_1e21_V_per_m2": 5.03, "asymmetry": 0.22, "isotope": "133Cs", "quadrupole_coupling_size_MHz": 0.417, "highest_NQR_line_MHz": 0.089}, "Mg1": {"Vzz_1e21_V_per_m2": -0.97, "asymmetry": 0.08, "Vzz_axis": "at 47° to the line to its nearest atom, an H", "isotope": "25Mg", "quadrupole_coupling_size_MHz": 4.66, "highest_NQR_line_MHz": 1.4}, "Mg2": {"Vzz_1e21_V_per_m2": -1.12, "asymmetry": 0.11, "Vzz_axis": "along b (towards a neighbouring H)", "isotope": "25Mg", "quadrupole_coupling_size_MHz": 5.38, "highest_NQR_line_MHz": 1.61}, "H1": {"Vzz_1e21_V_per_m2": 0.5, "asymmetry": 0.02, "isotope": "2H", "quadrupole_coupling_size_MHz": 0.035, "highest_NQR_line_MHz": 0.026}, "H2": {"Vzz_1e21_V_per_m2": -0.24, "asymmetry": 0.66, "isotope": "2H", "quadrupole_coupling_size_MHz": 0.017, "highest_NQR_line_MHz": 0.015}, "H3": {"Vzz_1e21_V_per_m2": 0.4, "asymmetry": 0.1, "isotope": "2H", "quadrupole_coupling_size_MHz": 0.028, "highest_NQR_line_MHz": 0.021}, "H4": {"Vzz_1e21_V_per_m2": -0.25, "asymmetry": 0.49, "isotope": "2H", "quadrupole_coupling_size_MHz": 0.017, "highest_NQR_line_MHz": 0.015}}}, "structure": {"cell": {"a": 6.236, "b": 14.729, "c": 13.708}, "sites": [["Cs", "8f", 0, 0.0464, 0.3609], ["Cs", "8f", 0, 0.2459, 0.1056], ["Mg", "4a", 0, 0, 0], ["Mg", "8f", 0, 0.1168, 0.8441], ["H", "8e", 0.25, 0.3918, 0.25], ["H", "8f", 0, 0.0235, 0.1416], ["H", "8f", 0, 0.2448, 0.8535], ["H", "16g", 0.2056, 0.0945, 0.9603]], "relaxed_in": "r²SCAN", "starting_structure": "a calculated one from the Materials Project"}, "ground_state": {"method": "r²SCAN", "program": "dft", "energy_above_hull_meV_per_atom": 0, "magnetic_order": "none"}, "run_times": {"this_property": ["r²SCAN single point with electric field gradients (34 atoms, 80 k-points): 9 s on 16 vCPUs (AMD EPYC)."]}}